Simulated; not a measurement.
{"formula": "MgAuO2", "space_group": "Cmmm", "property": "band gap", "method": {"name": "HSE06, without phonons or spin–orbit coupling, but for the values that name the coupling", "program": "dft", "known_error": "In our one test on a compound with trivalent Cu, Ag or Au, the mixed-valent AgO, HSE06's gap was a few tenths of an eV narrower than the measured one, though it often overstates other metals' gaps between d levels."}, "notes": ["HSE06's band edges were sought on its k-mesh, at points where the ground state's bands lie at or near their edges, and where its own levels pointed to a narrower gap. So a place that symmetry doesn't fix is usually taken from those bands, and is only rough.", "The change that spin–orbit coupling makes to the gap is from HSE06 made self-consistent with it.", "Coordinates of k are in the reciprocal axes of the conventional cell."], "caution": "The crystal's structure or ground state is in some doubt; see the notes after the results.", "structure": {"cell": {"a": 5.648, "b": 11.21, "c": 3.03}, "sites": [["Mg", "4e", 0.25, 0.25, 0], ["Au", "2c", 0.5, 0, 0.5], ["Au", "2d", 0, 0, 0.5], ["O", "4i", 0, 0.1175, 0], ["O", "4j", 0, 0.3126, 0.5]], "relaxed_in": "r²SCAN", "starting_structure": "a calculated one from the Materials Project"}, "values": {"band_gap_eV": 0.38, "gap_type": "indirect", "valence_top_at": "zone-boundary point k = (0, 1, 0.5)", "conduction_bottom_at": "near k = (0.24, 0.54, 0.28)", "least_direct_gap_eV": 0.61, "least_direct_gap_at": "zone-boundary point k = (0, 1, 0.5)", "band_gap_with_spin_orbit_eV": 0.38, "least_direct_gap_with_spin_orbit_eV": 0.61}, "ground_state": {"method": "r²SCAN", "program": "dft", "energy_above_hull_meV_per_atom": 66, "band_gap_eV": 0.0, "band_gap_with_spin_orbit_eV": 0.0, "magnetic_order": "none"}, "notes_on_the_results": {"notes": ["In hindsight, the test on AgO probably shows no error of HSE06's.", "The remaining notes are on the crystal's structure and ground state.", "The ground state's bands, in r²SCAN, touch or overlap only slightly, and that functional can close a real gap."]}, "run_times": {"this_property": ["HSE06 single point with band energies, 2 runs (8 atoms, 150 k-points): 19 s (bands at 8 k-points) and 19 s (bands at 4 k-points) on 16 vCPUs (AMD EPYC).", "HSE06+SOC single point with band energies, 2 runs (8 atoms, 150 k-points): 2.1 min (bands at 1 k-point) and 2.2 min (bands at 4 k-points) on 16 vCPUs (AMD EPYC).", "Together these used 79 vCPU-minutes."]}}